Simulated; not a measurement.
{"formula": "CsMgNiCl6", "space_group": "C2", "property": "band gap", "method": {"name": "HSE06, without phonons or spin–orbit coupling", "program": "dft", "known_error": "In our tests on 44 magnetic insulators of 3d metals, HSE06 missed the measured gap, mostly an edge of absorption, by 0.7 eV on average, and was usually too wide."}, "notes": ["Whether the gap is direct is judged in the zone of the magnetic cell, which is twice as large as the crystal's primitive cell and folds its bands.", "HSE06 can hold up moments and open a false gap in a compound that is really a metal, as many with one d electron or a mixed valence are.", "The remaining notes are on the crystal's structure and ground state.", "r²SCAN+U+rVV10 can choose the wrong magnetic order, or give one to a crystal that really has none."], "structure": {"cell": {"a": 6.404, "b": 10.414, "c": 7.811, "beta": 92.91}, "sites": [["Cs", "2a", 0, 0, 0], ["Mg", "2b", 0, 0.6674, 0.5], ["Ni", "2b", 0, 0.3214, 0.5], ["Cl", "4c", 0.1397, 0.4777, 0.6678], ["Cl", "4c", 0.1733, 0.1734, 0.6647], ["Cl", "4c", 0.2009, 0.8077, 0.692]], "relaxed_in": "r²SCAN+U+rVV10 (U = 2.4 eV on Ni)", "starting_structure": "a calculated one from the Alexandria database"}, "values": {"band_gap_eV": 1.49, "gap_type": "indirect, but nearly direct", "least_direct_gap_eV": 1.51, "sizes_of_the_largest_moments_within_atomic_spheres_μB": {"Ni": 1.06}}, "ground_state": {"method": "r²SCAN+U+rVV10", "program": "dft", "energy_above_hull_meV_per_atom": 121, "band_gap_eV": 0.5, "magnetic_order": "antiferromagnetic"}, "run_times": {"this_property": ["HSE06 single point with band energies (18 atoms, 18 k-points, bands at 8 k-points, spin-polarised): 1.9 min on 16 vCPUs (Intel Xeon)."]}}